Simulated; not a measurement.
{"formula": "W2C", "space_group": "P-31m", "property": "dilute substitutional solute", "of": {"solute": "Zr", "on_the_site_of": "W"}, "method": {"name": "r²SCAN supercell, relaxed in a fixed cell and corrected for its strain", "program": "dft", "known_error": "In pure non-magnetic metals, plain r²SCAN missed 22 measured heats of solution by 0.13 eV on average and up to 0.5, 32 changes of volume by 0.6 Å³ and up to 3.8, with transition metals' the worst, and 18 bindings with a vacancy by 0.07 eV and up to 0.2, and all three heats at saturation were 0.3 to 0.7 eV too high; no compound was checked."}, "notes": ["One atom of Zr took the place of one of W in a supercell of 72 atoms that repeats every 9.5 Å, and the atoms were relaxed in the fixed cell.", "The values leave out spin–orbit coupling."], "caution": "The crystal's structure or ground state is in some doubt; see the notes after the results.", "structure": {"cell": {"a": 5.226, "c": 4.744}, "sites": [["W", "6k", 0.3321, 0, 0.2476], ["C", "1a", 0, 0, 0], ["C", "2d", "1/3", "2/3", 0.5]], "relaxed_in": "r²SCAN", "starting_structure": "a calculated one from the Open Quantum Materials Database"}, "values": {"replaces": "W", "heat_of_solution_from_its_element_eV": -1.34, "chemical_potential_of_the_replaced_atom_for_that_heat_from_its_element_eV": 0.0, "heat_of_solution_at_saturation_eV": 0.31, "change_of_volume_Å3_per_solute_atom": 4.7}, "ground_state": {"method": "r²SCAN", "program": "dft", "energy_above_hull_meV_per_atom": 127, "magnetic_order": "none"}, "notes_on_the_results": {"notes": ["Its heat of solution on W is −1.34 eV, counted from ω-Zr (space group P6/mmm, lower in r²SCAN than its usual form), so dissolving it gives off heat. By these energies the host lies above a mixture of other phases, and so can't grow in equilibrium. The conditions that those would set stand in for its growth, with a chemical potential, counted from the element at 0 K, of 0.00 eV for W. At saturation the heat on W is 0.31 eV, with chemical potentials, counted from the elements at 0 K, of −1.65 eV for Zr and 0.00 eV for W, in equilibrium with solid WC from the Materials Project and solid ZrC from the Materials Project. The higher the heat at saturation, the less dissolves there. The other elements' sites weren't calculated, and may be cheaper. The host lies 127 meV per atom above its competing phases of other formulas, and is taken as level with them for the chemical potentials, which is a convention: setting them by the host and some of those phases could move a heat by many times that much.", "Relaxing moves the nearest atoms: 3 C by 0.08 Å outwards on average. The Zr ends 0.05 Å off the site, and as nearest neighbours has 3 C at 2.20 Å. By the cell's stress and the host's bulk modulus, each atom of Zr would swell the crystal by 4.7 Å³, or 38% of a mean atom's volume. For the fixed cell's strain, 0.02 eV has been taken off its energy there. The Zr has next to no moment.", "No site between the atoms was calculated. The cell was relaxed again after the Zr had been pushed 0.3 Å off its place, so that no symmetry could hold it. That gained no more than 0.02 eV. A lower form may still have been missed. Zero-point motion and the entropy of vibrations are left out.", "The remaining notes are on the crystal's structure and ground state.", "Another structure of this formula, one from the Materials Project in space group Pbcn, lies 16 meV per atom below the crystal."]}, "run_times": {"this_property": ["Choice of a supercell: 2 s on 16 vCPUs (AMD EPYC).", "r²SCAN single point (9 atoms, 1,536 k-points): 30 s on 4 vCPUs (AMD EPYC).", "r²SCAN single point (9 atoms, 1,536 k-points): 3 s on one H100 GPU.", "r²SCAN single point, 3 runs: from 7 s (9 atoms, 1,536 k-points) to 4.7 min (72 atoms, 192 k-points) on 16 vCPUs, summing to 7.3 min.", "r²SCAN relaxation in a fixed cell, 3 runs (72 atoms, 3×3×3 k-mesh): from 75 s (4 steps) to 2.3 min (6 steps) on 16 vCPUs (AMD EPYC), summing to 4.9 min.", "Together these used 3.3 vCPU-hours and 3 s of an H100.", "Its runs, timed or not, include those on the perfect crystal, but not any shared ones behind its elements' energies and its competing phases."]}}